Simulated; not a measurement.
{"formula": "FeMoO4Cl", "space_group": "P4/nmm", "property": "Bader charges", "method": {"name": "r²SCAN+U (U = 2.5 eV on Fe and 2.7 eV on Mo), with Bader's analysis of the density", "program": "our DFT code", "known_error": "In our tests on over 100 crystals, our DFT code's and VASP's mean charges of an element differed by 0.01 e in the median, and by about 0.3 e at most, in perchlorates, where our DFT code's match a calculation with all the electrons."}, "notes": ["A Bader charge is not an oxidation state: in a salt it's usually smaller, and in an alloy it also counts how the atoms share the space.", "Our own script averages the atoms' charges, and gives any maximum of the density on a bond between two like atoms of a non-metal or metalloid to those atoms.", "The remaining notes are on the crystal's structure and ground state.", "In our tests on oxides, the gap in r²SCAN with a U missed measured ones by 0.5 eV on average, and was about as often too wide as too narrow.", "r²SCAN+U can choose the wrong magnetic order, or give one to a crystal that really has none."], "values": {"mean_charges_e": {"Fe": 1.94, "Mo": 2.83, "O": -1.04, "Cl": -0.62}, "mean_basin_volumes_Å3": {"Fe": 8.5, "Mo": 10.7, "O": 17.0, "Cl": 31.4}}, "structure": {"origin_choice": 2, "cell": {"a": 6.712, "c": 5.276}, "sites": [["Fe", "2c", 0.25, 0.25, 0.2674], ["Mo", "2a", 0.75, 0.25, 0], ["O", "8i", 0.25, 0.5367, 0.1951], ["Cl", "2c", 0.25, 0.25, 0.6925]], "relaxed_in": "r²SCAN+U (U = 2.5 eV on Fe and 2.7 eV on Mo)", "starting_structure": "a measured one from the Crystallography Open Database"}, "ground_state": {"method": "r²SCAN+U", "program": "our DFT code", "energy_above_hull_meV_per_atom": 0, "magnetic_order": "antiferromagnetic"}, "run_times": {"this_property": ["Our DFT code, r²SCAN+U single point with Bader charges (28 atoms, 96 k-points, spin-polarised): 34 s on 16 vCPUs (AMD EPYC)."]}}